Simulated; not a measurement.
{"formula": "MgRh2Ga3", "space_group": "Cmmm", "property": "optical response and colour of a metal", "method": {"name": "r²SCAN", "program": "dft", "known_error": "In our tests on 21 metals, its reflectance near 633 nm missed the measured one by 4 percentage points in the median, but by 19 to 28 in copper, TiN and AuAl₂, and in an earlier test by 38 in VN."}, "notes": ["The spectrum is that of independent particles, without local fields or spin–orbit coupling. The free electrons' damping isn't calculated, but taken as 0.1 eV. The transitions between bands are smeared by 0.1 eV, and their lifetimes, which would smooth peaks and dips, are left out.", "A reflectance is a flat surface's at normal incidence, and the colour is that of its mirror reflection in daylight. They and ε are means over polarisations. The film is free-standing and has that mean ε, and the sunlight is AM1.5G. The sphere is far smaller than the wavelength, and a value for a range is a mean over photon energy. The dip is the lowest clear local minimum from 390 to 750 nm, and its place is only rough.", "The lowest plasmon is taken as the first energy at which ε₁ rises through zero with an ε₂ under 2, or under 5 if that zero is sharp. The strongest peak of energy loss can lie far higher. Over 8 eV ε₁ often grazes zero, so the plasmon can be many eV wide, and another zero could have counted. Its energy hasn't been tested against measurement."], "structure": {"cell": {"a": 8.376, "b": 8.861, "c": 2.826}, "sites": [["Mg", "2a", 0, 0, 0], ["Rh", "4j", 0, 0.2648, 0.5], ["Ga", "2b", 0.5, 0, 0], ["Ga", "4e", 0.25, 0.25, 0]], "relaxed_in": "r²SCAN", "starting_structure": "a calculated one from the Alexandria database"}, "values": {"unscreened_plasma_energy_of_free_electrons_eV": 5.92, "least_unscreened_plasma_energy_over_polarisations_eV": 5.32, "polarisation_of_plasmon_and_onset": "along a", "lowest_plasmon_eV": 14.36, "interband_onset_eV": null, "reflectance_percent": {"450 nm": 29, "550 nm": 46, "633 nm": 58, "650 nm": 59}, "permittivity_at_633_nm": {"ε1": -4.8, "ε2": 7.0}, "dip_in_reflectance": {"wavelength_nm": 460, "reflectance_percent": 29}, "interband_ε2": {"0.5 eV": 51, "0.75 eV": 19, "1 eV": 12, "1.25 eV": 8.6, "1.5 eV": 8.9, "2 eV": 6.3, "3 eV": 6.2, "5 eV": 9.3}, "plasmonic_quality_−ε1/ε2_at_633_nm": 0.69, "colour_CIELAB": {"L*": 74, "a*": 6, "b*": 22, "C*": 22}, "sunlight_absorbed_by_an_opaque_piece_percent": 40, "daylight_through_a_10_nm_film_percent": 57, "width_of_hyperbolic_range_eV": 0.0, "absorption_of_a_small_sphere_in_water_um2_per_um3": {"400 to 700 nm": 29, "700 to 1350 nm": 7.7}, "mean_interband_ε2_from_800_to_2500_nm": 16}, "ground_state": {"method": "r²SCAN", "program": "dft", "energy_above_hull_meV_per_atom": 74, "magnetic_order": "none"}, "notes_on_the_results": {"notes": ["The free electrons' plasma energy is 5.92 eV (6.8 along a, 5.5 along b and 5.3 along c). The plasmon is given for light polarised along a, where the crystal conducts best. That polarisation's ε₁ first rises through zero at 2.74 eV, but with an ε₂ of 4.6 that is too damped to count as a plasmon. With such a loss a zero counts only if its width is under a fifth of its energy, and this one's width is 1.66 eV. The lowest zero that is sharp, or has little loss, is the plasmon at 14.36 eV.", "Up to 8 eV, the mean ε₂ of the transitions between bands has a local peak of 11 at 4.6 eV. For light polarised along a, the ε₂ of the transitions between bands is already over 1 at 0.3 eV, the lowest energy that is looked at, so no onset is given. A clear window, in which it stays under 1 just above the plasmon, is looked for only where the plasmon lies under 5 eV.", "At 633 nm, by axis, ε is −9.7 + 5.5i along a, −5.0 + 6.3i along b and 0.25 + 9.2i along c. Depending on the polarisation, it reflects 75% along a, 57% along b and 40% along c, a contrast of 35 points.", "Between 0.5 and 5 eV, a small sphere of it in water absorbs with its most prominent peak at 2.37 eV, where its cross-section for each volume is 43 μm² per μm³ and ε is −3.6 + 3.9i for the polarisation that absorbs most. The sphere's plasmon needs ε₁ near −3.5 and a small ε₂.", "From 1.45 eV to 2.74 eV, ε₁ is negative for one polarisation and positive for another, and that is the widest of several such stretches. But to count as hyperbolic it has to be larger in size than ε₂ in both, and no such range is 0.05 eV wide. Within that stretch it comes nearest at 2.47 eV, where ε is −2.4 + 3.8i along a, 0.01 + 5.1i along b and 3.1 + 5.1i along c.", "The remaining notes are on the crystal's structure and ground state.", "The crystal's relaxation began in space group Cmcm with 12 atoms in the primitive cell, and ended within 0.03 Å of the higher symmetry of space group Cmmm."]}, "run_times": {"this_property": ["r²SCAN single point with independent-particle optics (6 atoms, 576 k-points, 144-point k-mesh for the optics, 85 bands, k·p interpolation between the k-points): 81 s on 4 vCPUs (Intel Xeon)."]}}